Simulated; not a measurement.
{"material": "amorphous SiO₂/largely crystalline HfO₂ with an oxide layer of 50% Li and 50% Sc", "family": "dipole layers between amorphous silica and largely crystalline hafnia", "design": {"dopant": "Sc", "codopant": "Li", "share": 50}, "added_cations_1e14_per_cm2": {"Li": 3.63, "Sc": 3.63}, "method": "Learned potentials made this structure. NEP89 quenched the two films, and PET-MAD relaxed them, and then, with every mass set to 25 u, melted the middle of the stack at 5000 K, held it at 3200 K for 4.5 ps, cooled it to 1400 K in 9 ps and then to 100 K, and relaxed it. r²SCAN at 500 eV (PAW, Γ point, dipole correction) then relaxed it for up to 12 steps, towards 0.12 eV/Å. Atoms tagged 0 stayed where the potentials put them, and those tagged 2 moved as one body. The undoped stacks' and crystalline oxides' values were calculated beforehand in the DFT code, with the same PAW files. A threshold shift is the vacuum step of a blank, which is the same stack with a layer of HfO₂, less this stack's.", "check_against_measurements": "This method missed its check: for six elements, differences between mean shifts were 0.32 V off, where 0.25 was allowed and predicting no change gives 0.44. That supports a large change's direction, and not its size. The other quantities are unchecked. No measured shift was compared for Li. Measured with Sc alone, in other stacks: −0.05 V for a whole film of its oxide, with fixed charge taken out (Adachi et al., ECS Transactions 11(4), 157, 2007).", "limits": "There is no silicon channel, gate metal or fixed charge, and the layer was put at the interface by hand. The potentials have no explicit long-range electrostatics. PET-MAD's energies favour large dipoles more than r²SCAN's do, so it probably exaggerates differences between layers. The slab's free faces can set its gap. The melt's height is fixed by an assumed volume for each oxide, which the added thickness mostly repeats.", "note": "This is one small glass. Its step scatters from glass to glass by 0.6 to 1.2 V, depending on the layer, so only the mean of many is a prediction. A state's shares are as the DFT code divides it among the atoms, and another division would give other shares.", "zero_of_the_shifts": "The blank only adds HfO₂ to HfO₂, which should shift nothing, yet its vacuum step lies 0.26 ± 0.05 V from that of the stack with no layer, for an unknown cause. So the zero of these shifts is unsure by about that much, and those from the blank were mostly more negative than the measured ones.", "threshold_shift_of_all_cells_V": {"mean": -0.654, "standard_error": 0.082, "cells": 128, "mean_from_the_stack_with_no_layer": -0.389}, "r2SCAN": {"vacuum_step_hafnia_less_silica_eV": -1.612, "slab_gap_eV": 4.434, "highest_filled_state_shares": {"Si": 0.03, "O": 0.95, "Hf": 0.01, "Li": 0.0, "Sc": 0.01}, "lowest_empty_state_shares": {"Si": 0.0, "O": 0.39, "Hf": 0.61, "Li": 0.0, "Sc": 0.0}, "threshold_shift_V": -0.24, "largest_force_left_eV_per_angstrom": 0.08, "dopants": {"Li": {"effective_coordination_number": 3.34, "oxygen_bond_angstrom": 1.969, "share_of_its_oxygens_on_Si": 0.62, "share_of_its_oxygens_on_Hf": 0.46}, "Sc": {"effective_coordination_number": 4.69, "oxygen_bond_angstrom": 2.085, "share_of_its_oxygens_on_Si": 0.47, "share_of_its_oxygens_on_Hf": 0.63}}, "Si_O_Si_bridges": 44, "oxygens_on_one_Si": 9, "O_O_bonds": 0}, "structure_from_the_learned_potentials": {"cell_angstrom": [10.5, 10.5, 28.0], "elements": "Si Si Si O O O O O Si O O O O O O O O O Si O Si O O O Si O O O O O Si O Si O O Si Si O Si Si Si O O O Si O O O Si O O Si O Si Si O O O O O O O O Si O O O Si Si O Si Si Hf O O Hf Hf O Hf O O O O O O Hf O Hf O Hf Hf O O Hf Hf O O O O Hf O O Hf O O O O Hf Hf Hf O Hf O O O O O Hf O O O O O Hf O Hf Hf O Hf O O O Hf O Hf O O O O O Hf O O O Li Li O O O Li O Sc Sc Sc O Li O O Sc O", "tags": "1010001100100101101101001010101101011000111101100110110100011001010110001221222122211212222212121222111211211122111121211121212211112222212111211111111111111111", "positions_angstrom": [[6.182, 9.407, 10.444], [5.356, 6.507, 5.852], [5.51, 1.678, 9.179], [4.18, 5.397, 5.691], [1.628, 4.806, 5.619], [1.114, 8.47, 7.786], [4.894, 2.588, 10.418], [5.754, 4.54, 12.156], [8.049, 5.33, 6.064], [6.78, 2.412, 8.517], [2.454, 3.454, 15.616], [6.089, 2.103, 6.0], [2.906, 4.525, 7.915], [3.168, 4.23, 11.967], [0.042, 10.028, 5.987], [9.004, 3.244, 11.689], [7.368, 6.716, 12.9], [6.75, 5.894, 5.258], [3.098, 5.551, 9.147], [2.054, 7.225, 12.021], [1.043, 8.726, 6.194], [5.54, 8.107, 9.733], [2.514, 9.02, 5.634], [9.442, 9.755, 8.32], [0.186, 1.757, 9.499], [4.476, 9.098, 7.538], [5.125, 9.895, 11.65], [7.927, 3.803, 6.572], [1.314, 9.654, 12.642], [8.487, 1.21, 6.769], [9.994, 4.191, 10.771], [1.115, 1.063, 10.668], [0.017, 8.71, 8.944], [0.332, 4.966, 11.958], [3.513, 2.834, 5.978], [0.77, 0.688, 12.223], [8.655, 1.66, 11.46], [0.571, 7.324, 5.533], [4.574, 1.642, 6.351], [4.758, 7.742, 8.372], [4.58, 4.079, 11.116], [9.127, 1.413, 9.92], [6.12, 0.225, 9.53], [4.899, 1.435, 13.319], [0.358, 5.767, 5.972], [0.432, 3.323, 9.776], [0.801, 8.961, 10.316], [5.62, 6.753, 7.434], [9.351, 6.058, 8.498], [1.951, 5.556, 10.25], [9.071, 5.057, 9.755], [4.083, 9.208, 5.957], [4.5, 5.124, 9.883], [1.971, 5.497, 11.989], [9.804, 0.37, 7.191], [9.608, 7.431, 9.256], [4.896, 7.964, 5.233], [0.142, 5.61, 7.593], [4.504, 1.344, 7.956], [7.116, 1.422, 11.896], [6.629, 4.799, 14.5], [0.369, 1.413, 7.896], [4.37, 0.25, 5.533], [6.109, 5.76, 13.28], [9.456, 5.36, 5.237], [9.832, 3.434, 15.78], [3.315, 7.041, 8.538], [0.853, 8.288, 11.8], [5.972, 0.472, 12.573], [8.207, 6.273, 7.384], [3.06, 4.377, 6.292], [7.349, 2.369, 6.98], [5.041, 0.342, 15.111], [9.894, 5.161, 22.711], [6.397, 7.968, 22.766], [8.208, 10.2, 18.593], [1.148, 9.119, 22.335], [9.896, 10.411, 22.712], [8.145, 3.868, 22.34], [2.928, 9.042, 18.412], [1.146, 7.649, 20.945], [1.144, 5.125, 20.753], [2.895, 5.161, 22.707], [1.124, 0.865, 16.986], [8.247, 1.265, 17.299], [2.896, 1.285, 21.237], [3.186, 1.053, 15.349], [8.148, 9.118, 22.34], [6.393, 2.718, 22.767], [6.395, 1.282, 21.242], [1.145, 3.869, 22.335], [8.143, 2.397, 20.953], [7.283, 4.086, 17.367], [2.897, 6.535, 21.237], [8.189, 5.441, 18.628], [4.654, 10.374, 20.754], [3.813, 9.143, 14.564], [2.897, 7.971, 22.762], [4.651, 5.125, 20.755], [4.646, 3.869, 22.337], [4.203, 6.348, 16.573], [2.835, 5.979, 19.071], [1.241, 10.116, 18.601], [8.146, 7.648, 20.951], [1.008, 5.875, 16.756], [8.969, 8.725, 14.905], [8.145, 5.122, 20.757], [0.935, 4.666, 15.19], [10.009, 7.681, 16.076], [2.931, 2.167, 17.101], [4.648, 7.649, 20.949], [9.894, 1.283, 21.24], [2.89, 1.044, 19.052], [4.542, 3.434, 17.784], [4.781, 0.715, 17.167], [6.313, 6.173, 19.06], [8.145, 10.373, 20.757], [6.355, 2.309, 17.435], [6.395, 5.159, 22.714], [10.001, 0.97, 19.149], [1.383, 8.327, 15.461], [8.494, 6.43, 16.915], [1.144, 10.374, 20.753], [10.076, 2.319, 17.506], [9.899, 7.97, 22.763], [4.668, 9.991, 18.74], [4.649, 9.119, 22.338], [1.144, 2.398, 20.946], [0.982, 5.129, 18.652], [6.494, 9.193, 18.354], [6.41, 1.159, 19.153], [9.949, 6.412, 19.166], [6.397, 6.532, 21.241], [4.646, 2.399, 20.948], [9.895, 6.534, 21.239], [6.396, 10.409, 22.716], [2.897, 10.411, 22.706], [1.45, 3.258, 18.033], [2.894, 2.721, 22.761], [2.042, 5.56, 13.768], [4.574, 5.449, 18.246], [6.2, 1.977, 15.513], [9.896, 2.72, 22.764], [9.908, 9.116, 17.888], [2.929, 2.449, 13.918], [4.504, 8.426, 12.833], [6.536, 10.038, 13.798], [7.555, 9.194, 11.202], [9.929, 7.829, 12.329], [9.421, 6.124, 12.87], [9.781, 5.935, 14.732], [1.956, 10.097, 14.69], [3.314, 7.081, 14.988], [8.261, 4.892, 15.597], [4.79, 6.667, 13.593], [6.038, 3.06, 13.942], [9.637, 3.937, 18.609], [1.446, 1.444, 13.436], [8.164, 8.567, 13.045], [9.62, 0.693, 12.366]]}, "structure_after_r2SCAN": {"cell_angstrom": [10.5, 10.5, 28.0], "elements": "Si Si Si O O O O O Si O O O O O O O O O Si O Si O O O Si O O O O O Si O Si O O Si Si O Si Si Si O O O Si O O O Si O O Si O Si Si O O O O O O O O Si O O O Si Si O Si Si Hf O O Hf Hf O Hf O O O O O O Hf O Hf O Hf Hf O O Hf Hf O O O O Hf O O Hf O O O O Hf Hf Hf O Hf O O O O O Hf O O O O O Hf O Hf Hf O Hf O O O Hf O Hf O O O O O Hf O O O Li Li O O O Li O Sc Sc Sc O Li O O Sc O", "tags": "1010001100100101101101001010101101011000111101100110110100011001010110001221222122211212222212121222111211211122111121211121212211112222212111211111111111111111", "positions_angstrom": [[6.216, 9.374, 10.397], [5.356, 6.507, 5.852], [5.525, 1.645, 9.165], [4.18, 5.397, 5.691], [1.628, 4.806, 5.619], [1.114, 8.47, 7.786], [4.893, 2.534, 10.399], [5.786, 4.464, 12.086], [8.049, 5.33, 6.064], [6.78, 2.412, 8.517], [2.529, 3.314, 15.55], [6.089, 2.103, 6.0], [2.906, 4.525, 7.915], [3.185, 4.182, 11.906], [0.042, 10.028, 5.987], [9.032, 3.224, 11.678], [7.402, 6.621, 12.834], [6.75, 5.894, 5.258], [3.115, 5.547, 9.136], [2.084, 7.198, 12.035], [1.043, 8.726, 6.194], [5.563, 8.067, 9.72], [2.514, 9.02, 5.634], [9.442, 9.755, 8.32], [0.207, 1.739, 9.499], [4.476, 9.098, 7.538], [5.146, 9.851, 11.586], [7.927, 3.803, 6.572], [1.295, 9.62, 12.648], [8.487, 1.21, 6.769], [10.021, 4.17, 10.753], [1.127, 1.033, 10.67], [0.017, 8.71, 8.944], [0.374, 4.92, 11.942], [3.513, 2.834, 5.978], [0.776, 0.661, 12.229], [8.678, 1.643, 11.446], [0.571, 7.324, 5.533], [4.574, 1.642, 6.351], [4.758, 7.742, 8.372], [4.594, 4.032, 11.064], [9.148, 1.401, 9.909], [6.153, 0.191, 9.48], [4.922, 1.33, 13.269], [0.358, 5.767, 5.972], [0.462, 3.303, 9.767], [0.826, 8.931, 10.309], [5.62, 6.753, 7.434], [9.351, 6.058, 8.498], [1.966, 5.562, 10.236], [9.095, 5.046, 9.753], [4.083, 9.208, 5.957], [4.519, 5.101, 9.852], [2.008, 5.462, 11.958], [9.804, 0.37, 7.191], [9.606, 7.432, 9.251], [4.896, 7.964, 5.233], [0.142, 5.61, 7.593], [4.504, 1.344, 7.956], [7.138, 1.399, 11.868], [6.658, 4.679, 14.416], [0.369, 1.413, 7.896], [4.37, 0.25, 5.533], [6.145, 5.663, 13.212], [9.456, 5.36, 5.237], [9.9, 3.222, 15.653], [3.315, 7.041, 8.538], [0.875, 8.251, 11.789], [6.012, 0.406, 12.507], [8.207, 6.273, 7.384], [3.06, 4.377, 6.292], [7.349, 2.369, 6.98], [5.078, 0.16, 15.019], [9.969, 4.862, 22.574], [6.472, 7.669, 22.63], [8.267, 9.968, 18.454], [1.223, 8.82, 22.199], [9.971, 10.112, 22.575], [8.22, 3.569, 22.203], [3.01, 8.814, 18.228], [1.221, 7.35, 20.808], [1.219, 4.826, 20.616], [2.97, 4.862, 22.57], [1.196, 0.603, 16.802], [8.319, 1.036, 17.169], [2.971, 0.986, 21.1], [3.261, 0.93, 15.248], [8.223, 8.819, 22.203], [6.468, 2.419, 22.63], [6.47, 0.983, 21.105], [1.22, 3.57, 22.198], [8.218, 2.098, 20.817], [7.351, 3.861, 17.235], [2.972, 6.236, 21.1], [8.26, 5.196, 18.496], [4.729, 10.075, 20.617], [3.825, 9.01, 14.504], [2.972, 7.672, 22.625], [4.726, 4.826, 20.618], [4.721, 3.57, 22.2], [4.265, 6.154, 16.467], [2.91, 5.706, 18.941], [1.312, 9.87, 18.45], [8.222, 7.349, 20.814], [1.064, 5.645, 16.638], [8.97, 8.555, 14.861], [8.22, 4.823, 20.62], [0.986, 4.464, 15.06], [10.049, 7.481, 15.97], [3.014, 1.987, 17.002], [4.724, 7.35, 20.812], [9.969, 0.984, 21.103], [2.953, 0.785, 18.916], [4.618, 3.213, 17.664], [4.862, 0.508, 17.052], [6.385, 5.921, 18.941], [8.22, 10.074, 20.62], [6.439, 2.086, 17.309], [6.47, 4.86, 22.577], [10.087, 0.719, 19.003], [1.416, 8.176, 15.401], [8.564, 6.207, 16.81], [1.219, 10.075, 20.616], [10.142, 2.077, 17.35], [9.974, 7.671, 22.626], [4.744, 9.752, 18.595], [4.725, 8.82, 22.201], [1.219, 2.099, 20.809], [1.05, 4.874, 18.514], [6.56, 8.955, 18.182], [6.492, 0.89, 19.024], [10.028, 6.145, 19.039], [6.472, 6.233, 21.104], [4.722, 2.1, 20.811], [9.97, 6.235, 21.102], [6.471, 10.11, 22.579], [2.972, 10.112, 22.569], [1.504, 2.987, 17.937], [2.969, 2.422, 22.624], [2.106, 5.48, 13.724], [4.653, 5.221, 18.109], [6.287, 1.795, 15.404], [9.971, 2.421, 22.628], [9.972, 8.879, 17.777], [3.029, 2.302, 13.84], [4.477, 8.323, 12.729], [6.584, 9.931, 13.699], [7.584, 9.169, 11.16], [9.953, 7.762, 12.292], [9.434, 6.053, 12.808], [9.834, 5.754, 14.628], [1.949, 9.996, 14.705], [3.343, 6.95, 14.91], [8.324, 4.685, 15.475], [4.828, 6.572, 13.512], [6.051, 2.939, 13.878], [9.701, 3.683, 18.462], [1.438, 1.421, 13.445], [8.172, 8.476, 12.995], [9.628, 0.674, 12.359]]}, "run_times": ["melt and quench of 2 cells with the learned potential PET-MAD, 64 runs (160 atoms): 2,253 to 5,041 s each on 4 vCPUs (AMD EPYC, Intel Xeon).", "r²SCAN relaxation, 128 runs (160 atoms): 98 to 742 s each on 16 vCPUs (AMD EPYC, Intel Xeon).", "HSE06 single point, 4 runs (160 atoms): 437 to 565 s each on 16 vCPUs (AMD EPYC)."]}